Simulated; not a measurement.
{"formula": "C14H11O4Rb", "space_group": "C2/c", "property": "electric field gradients and quadrupole couplings", "method": {"name": "r²SCAN+rVV10", "program": "dft", "known_error": "In our tests on 74 crystals, 83 quadrupole couplings of various elements lay typically 10% from the measured ones, and within 25% four times in five, though small ones can be far off."}, "notes": ["The gradients are for atoms at rest. Vzz is the tensor's principal value of largest size. A coupling is the size of eQVzz/h, for the isotope's tabulated quadrupole moment Q (Stone, IAEA, INDC(NDS)-0833, 2021). A site's number counts its element's sites in the structure's order.", "Our tests had no ²H. Where water or a CH₃, NH₃ or NH₄ group turns, a measured coupling is an average, and can be far smaller.", "The remaining notes are on the crystal's structure and ground state.", "The gap in r²SCAN+rVV10 is typically 20 to 30% too narrow, by our tests."], "caution": "Some of these results are doubtful; see the notes after them.", "values": {"sites": {"Rb": {"Vzz_1e21_V_per_m2": 3.15, "asymmetry": 0.71, "Vzz_axis": "at 84° to its shortest bond (to O)", "isotope": "87Rb", "quadrupole_coupling_size_MHz": 10.2, "highest_NQR_line_MHz": 5.49}, "H1": {"Vzz_1e21_V_per_m2": -0.26, "asymmetry": 0.86, "isotope": "2H", "quadrupole_coupling_size_MHz": 0.018, "highest_NQR_line_MHz": 0.017}, "H2": {"Vzz_1e21_V_per_m2": 2.76, "asymmetry": 0.04, "isotope": "2H", "quadrupole_coupling_size_MHz": 0.191, "highest_NQR_line_MHz": 0.145}, "H3": {"Vzz_1e21_V_per_m2": 2.85, "asymmetry": 0.04, "isotope": "2H", "quadrupole_coupling_size_MHz": 0.197, "highest_NQR_line_MHz": 0.149}, "H4": {"Vzz_1e21_V_per_m2": 2.87, "asymmetry": 0.06, "isotope": "2H", "quadrupole_coupling_size_MHz": 0.198, "highest_NQR_line_MHz": 0.152}, "H5": {"Vzz_1e21_V_per_m2": 2.89, "asymmetry": 0.06, "isotope": "2H", "quadrupole_coupling_size_MHz": 0.2, "highest_NQR_line_MHz": 0.153}, "H6": {"Vzz_1e21_V_per_m2": 2.88, "asymmetry": 0.06, "isotope": "2H", "quadrupole_coupling_size_MHz": 0.199, "highest_NQR_line_MHz": 0.152}, "C1": {"Vzz_1e21_V_per_m2": 3.86, "asymmetry": 0.55}, "C2": {"Vzz_1e21_V_per_m2": 2.37, "asymmetry": 0.55}, "C3": {"Vzz_1e21_V_per_m2": 3.51, "asymmetry": 0.1}, "C4": {"Vzz_1e21_V_per_m2": 3.37, "asymmetry": 0.06}, "C5": {"Vzz_1e21_V_per_m2": 2.86, "asymmetry": 0.17}, "C6": {"Vzz_1e21_V_per_m2": 2.84, "asymmetry": 0.19}, "C7": {"Vzz_1e21_V_per_m2": 3.12, "asymmetry": 0.19}, "O1": {"Vzz_1e21_V_per_m2": 10.7, "asymmetry": 0.56, "isotope": "17O", "quadrupole_coupling_size_MHz": 6.6, "highest_NQR_line_MHz": 1.88}, "O2": {"Vzz_1e21_V_per_m2": -14.2, "asymmetry": 0.29, "isotope": "17O", "quadrupole_coupling_size_MHz": 8.8, "highest_NQR_line_MHz": 2.6}}}, "structure": {"cell": {"a": 28.891, "b": 3.753, "c": 11.281, "beta": 94.77}, "sites": [["Rb", "4e", 0, 0.4012, 0.25], ["H", "4a", 0, 0, 0], ["H", "8f", 0.1034, 0.0108, 0.7165], ["H", "8f", 0.1377, 0.3988, 0.8803], ["H", "8f", 0.183, 0.1144, 0.302], ["H", "8f", 0.218, 0.4677, 0.4668], ["H", "8f", 0.2406, 0.3856, 0.1777], ["C", "8f", 0.0687, 0.1028, 0.9858], ["C", "8f", 0.1159, 0.1843, 0.0423], ["C", "8f", 0.1284, 0.1079, 0.1617], ["C", "8f", 0.1483, 0.3377, 0.9724], ["C", "8f", 0.1733, 0.1793, 0.2096], ["C", "8f", 0.1929, 0.4116, 0.021], ["C", "8f", 0.2056, 0.3306, 0.1397], ["O", "8f", 0.0376, 0.0062, 0.0563], ["O", "8f", 0.0602, 0.1295, 0.8766]], "relaxed_in": "r²SCAN+rVV10", "starting_structure": "a measured one from the Crystallography Open Database"}, "ground_state": {"method": "r²SCAN+rVV10", "program": "dft", "energy_above_hull_meV_per_atom": 145, "magnetic_order": "none"}, "notes_on_the_results": {"notes": ["Where the asymmetry is near 1, Vzz's sign and axis say little.", "The remaining notes are on the crystal's structure and ground state.", "Its volume ends 5% smaller than in the measured structure from which it began. The calculation leaves out thermal and zero-point expansion."]}, "run_times": {"this_property": ["r²SCAN+rVV10 single point with electric field gradients (60 atoms, 80 k-points): 13 s on 16 vCPUs (AMD EPYC)."]}}